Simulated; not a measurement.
{"step": "CH2C* → CHC* + H*", "face": "Mo₅Si₃(110)", "about": "Part of a network of reactions for the thermal atomic layer deposition of Mo5Si3 on itself. The slab was cut from the crystal at rev-vdW-DF2's lattice (a = 9.661, c = 4.905 Å), and is 6.8 Å thick, with its lowest 39% of atoms held and Si outermost. In rev-vdW-DF2 it had the lowest surface energy of 18 endings of 3 low-index faces that aren't polar, each in its smallest cell, at chemical potentials midway between those of the film's equilibria with its two neighbouring solids. In rev-vdW-DF2's tests of this slab with Cl, CO and an adatom, a finer k-mesh than the energies' moved an energy of adsorption by up to 0.01 eV (0.7%), a wider cell (where the site was the same) by 0.010 eV (0.5%), and more held layers by 0.11 eV (5.8%), where the percentages are of those energies' mean size.", "method": "Plane-wave PAW DFT in our DFT code. rev-vdW-DF2 made the structures and vibrations, from starts that learned potentials proposed, and r²SCAN+rVV10, optB88-vdW and RPBE are single points on those structures. optB88-vdW is close kin to rev-vdW-DF2, so their agreement shows little, and RPBE has no dispersion, so it binds large fragments too weakly. A star marks what is adsorbed. Each fragment is alone in its cell on a clean face, where a film that grows is crowded and rough. Energies are electronic, with no zero-point energy unless they say so. The slab is Mo30Si24, with its lowest 21 atoms held, in a cell of 1.01 nm² by 22.5 Å, with a dipole correction. Its k-mesh is 2×2 shifted for structures and 3×3 for energies, which are extrapolated from a Gaussian smearing of 0.2 eV. Each energy had a search for lower electronic states. rev-vdW-DF2's also tested for a magnet, and the other methods have spin only where it found one. Wavenumbers are with the slab held still, so by the reduced mass the stretch of a bond to one of its atoms is too low, by up to about half where that atom is much the lighter. Reactants and products are each at their lowest found, and apart, from runs that aren't among those timed here. Atoms count as bonded within 1.22 times the sum of their covalent radii plus 0.1 Å, and hollows of different stacking aren't told apart.", "search": "The learned potential PET-MAD began 18 scans and 40 guesses with the bonds half made, and refined the lowest, which it also tried at 24 other places. Another learned potential climbed from 32 copies of the lowest tops. DFT tried 2 of the lowest paths, and a lower one may exist. Moves between sites and conformers are taken to be faster than the step. One calculator jumped between all these structures, which is the likely cause of any warning on its trajectory's energy.", "known_errors": ["Against 15 barriers of small molecules on Ru, Rh, Ir and NiAl, derived from measurements (three are those of functionals that match molecular beams, one of them RPBE), the mean absolute error was 0.41 eV (46% of the mean size) in rev-vdW-DF2, 0.50 (55%) in r²SCAN+rVV10, 0.35 (39%) in optB88-vdW and 0.16 (18%) in RPBE. On average rev-vdW-DF2 put the 7 from the gas 0.56 eV (77%) too low, the 5 splittings on the surface 0.29 eV (31%) too low and the 3 recombinations 0.28 eV (22%) too high. In rev-vdW-DF2, 29 differences between them of over 0.2 eV (0.87 on average) were 58% off, and 86% had the right sign. So rev-vdW-DF2 missed our pass mark (0.2 eV and 25%, with differences under 50% off and 85% right in sign). RPBE met it. Trends between faces are barely tested. No measured case had a halogen, a precursor or a large ligand, or was on Mo or a silicide.", "A random 162 steps were searched again on PET-MAD alone, about three times as hard and from another seed. In rev-vdW-DF2 its top was over 0.1 eV lower (about 14% of a typical barrier) in 24, and that much higher in 11. Only 10 of the lower ones were converged saddles that lead to the products, and those were at most 0.5 eV lower.", "As a test of the program alone, VASP made r²SCAN+rVV10 single points on the same structures for 1099 steps of smaller fragments without spin. Its barriers differed from our DFT code's by a mean 0.004 eV (0.6% of their mean size), and by at most 0.03."], "outcome": "The top is a saddle that was converged on DFT's forces, with a negative curvature along its mode. DFT relaxations from its two sides gave the structures before and after it. Those could stop at 0.05 eV/Å, so either may be a shelf and no true minimum.", "top_above_the_reactants_eV": {"rev-vdW-DF2": 1.09, "r²SCAN+rVV10": 1.2, "optB88-vdW": 1.16, "RPBE": 1.28, "range": "0.19 eV, 16% of their mean size (0.11 eV without RPBE)"}, "reaction_energy_eV": {"rev-vdW-DF2": 0.29, "r²SCAN+rVV10": 0.34, "optB88-vdW": 0.32, "RPBE": 0.47, "range": "0.18 eV, 51% of their mean size (0.05 eV without RPBE)", "signs": "agree"}, "rates": {"about": "By transition-state theory, at kT/h over the highest in free energy of the top and the two sides, with no tunnelling, diffusion or count of equivalent paths. Where two fragments meet, a constant is per site, and is to be multiplied by both coverages. The adsorbate's atoms vibrate harmonically on a rigid slab, with imaginary modes and those under 50 cm⁻¹ raised to that, which understates the entropy of what is loosely bound.", "°C": [200, 300, 400], "forward": {"rev-vdW-DF2_zero_point_change_to_the_top_eV": -0.17, "rev-vdW-DF2_prefactor_over_the_top_at_300_°C_per_s": "1.1e+13", "log10_rate_constant_per_s": {"rev-vdW-DF2": [3.2, 5.0, 6.2], "r²SCAN+rVV10": [2.0, 4.0, 5.4], "optB88-vdW": [2.4, 4.4, 5.7], "RPBE": [1.2, 3.3, 4.9], "range": [2.0, 1.7, 1.3], "range_without_RPBE": [1.2, 1.0, 0.8]}}, "backward": {"rev-vdW-DF2_zero_point_change_to_the_top_eV": -0.02, "rev-vdW-DF2_prefactor_over_the_top_at_300_°C_per_s": "5.0e+12", "log10_rate_constant_per_s": {"rev-vdW-DF2": [4.3, 5.8, 6.9], "r²SCAN+rVV10": [3.7, 5.3, 6.5], "optB88-vdW": [3.9, 5.5, 6.6], "RPBE": [4.3, 5.8, 6.8], "range": [0.6, 0.5, 0.4], "range_without_RPBE": [0.6, 0.5, 0.4]}}}, "in_rev-vdW-DF2": {"apart": {"CH2C*": "C to 1 Mo and 2 Si; C to 1 Mo", "CHC*": "C to 2 Mo and 1 Si; C to 2 Mo", "H*": "H to 2 Mo"}, "along_the_path": {"before": {"eV_against_the_top_on_the_structures_mesh": -1.03, "parting_C2–H3_Å": 1.09, "bonded": "C to 2 Mo and 1 Si; C to 1 Mo"}, "top": {"eV_against_the_top_on_the_structures_mesh": 0.0, "parting_C2–H3_Å": 1.79, "bonded": "C to 2 Mo and 1 Si; C to 2 Mo; H to 1 Mo"}, "after": {"eV_against_the_top_on_the_structures_mesh": -0.11, "parting_C2–H3_Å": 2.3, "bonded": "C to 2 Mo and 1 Si; C to 2 Mo; H to 1 Mo and 1 Si"}}, "at_the_top": {"bonds_to_the_slab_Å": {"C1–Si(s)": [1.8], "C1–Mo(s)": [2.23, 2.25], "C2–Mo(s)": [2.2, 2.29], "H3–Mo(s)": [1.75]}, "own_bonds_Å": {"C1–C2": 1.34, "C2–H4": 1.09}, "bader_charge_e": -1.47, "bader_charges_e": {"C1": -1.09, "C2": -0.32, "H3": -0.18, "H4": 0.11}, "work_function_eV": {"clean": 4.92, "with_it": 4.65}, "d_band_centre_of_the_bonded_atoms_when_clean_eV": -0.32, "largest_move_of_a_slab_atom_Å": 0.24, "wavenumbers_cm-1": "532i 234 334 349 420 513 549 762 932 1494 1746 3119", "structure_Å": "C1 0.00 0.00 0.33; C2 0.94 -0.74 0.93; H3 0.65 -2.50 0.75; H4 1.25 -0.95 1.95; Si(s) -1.03 0.94 -0.82; Mo(s) 1.89 0.13 -0.86; Mo(s) 0.04 -1.95 -0.79"}}, "run_times": ["a search for a fragment's poses with the learned potential PET-MAD (58 atoms): 148 s on 16 vCPUs (Intel Xeon).", "a search for a step's saddles with the learned potential PET-MAD (58 atoms): 216 s on 16 vCPUs (AMD EPYC).", "rev-vdW-DF2 search for a saddle and its ends in our DFT code, with the learned potential PET-MAD choosing the steps (58 atoms): 262 s on 16 vCPUs (AMD EPYC).", "rev-vdW-DF2 relaxation of a slab in our DFT code (54 atoms): 20 s on 16 vCPUs (AMD EPYC).", "rev-vdW-DF2 single point on a slab in our DFT code, with a search for lower electronic states, 3 runs (54 to 58 atoms): 14 to 175 s each on 16 vCPUs (AMD EPYC, Intel Xeon).", "r²SCAN+rVV10 single point on a slab in our DFT code, with a search for lower electronic states, 2 runs (54 to 58 atoms): 105 to 245 s each on 16 vCPUs (Intel Xeon).", "optB88-vdW single point on a slab in our DFT code, with a search for lower electronic states, 2 runs (54 to 58 atoms): 19 to 39 s each on 16 vCPUs (AMD EPYC).", "RPBE single point on a slab in our DFT code, with a search for lower electronic states, 2 runs (54 to 58 atoms): 16 to 34 s each on 16 vCPUs (AMD EPYC).", "searches for saddles and their ends with a learned potential, and not DFT (58 atoms): 22 s on one shared H100.", "rev-vdW-DF2 force constants of an adsorbate by finite differences in our DFT code (58 atoms): 280 s on 16 vCPUs (Intel Xeon)."]}